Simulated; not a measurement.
{"formula": "NaHoNiWO6", "space_group": "P2_1", "property": "altermagnetism and spin splitting", "method": {"name": "r²SCAN+U (U = 2.4 eV on Ni and 3 eV on W)", "program": "our DFT code", "known_error": "Its classing of a given order agreed with a second analysis for all 137 antiferromagnets in our tests, so it is as sure as the calculated order and structure."}, "notes": ["The class leaves out the moments of the 4f electrons that are held in the core, and so holds only while those have no order of their own.", "The values leave out spin–orbit coupling.", "The remaining notes are on the crystal's structure and ground state.", "Ho is calculated as trivalent, with its 4f electrons held in the core, so their moment and levels are left out. Its PAW file is pslibrary's, regenerated with an added f projector that was set by agreement with VASP.", "In our tests on oxides of divalent Mn or Ni, the gap in r²SCAN with a U was mostly too narrow, by up to 1.8 eV.", "With spin–orbit coupling a gap in r²SCAN+U is usually too narrow, so it needn't be nearer the real one than the gap without.", "The ground state's values with spin–orbit coupling are our DFT code's without it, plus the changes that VASP finds in r²SCAN+U, since our DFT code can't add it with our PAW files that hold 4f electrons in the core.", "r²SCAN+U can choose the wrong magnetic order, or give one to a crystal that really has none."], "caution": "The crystal's structure or ground state is in some doubt; see the notes after the results.", "values": {"is_altermagnet_without_4f_moments": false, "largest_spin_moment_within_a_sphere_without_4f_moments_μB": 1.7, "best_other_order_less_best_altermagnet_meV_per_magnetic_atom": -4.2}, "structure": {"cell": {"a": 5.298, "b": 5.492, "c": 7.731, "beta": 90.11}, "sites": [["Na", "2a", 0.2458, 0, 0.0016], ["Ho", "2a", 0.2659, 0.1056, 0.5007], ["Ni", "2a", 0.2498, 0.5445, 0.7497], ["W", "2a", 0.239, 0.5394, 0.2348], ["O", "2a", 0.0565, 0.2185, 0.779], ["O", "2a", 0.0762, 0.238, 0.2167], ["O", "2a", 0.1423, 0.5039, 0.4955], ["O", "2a", 0.3293, 0.5696, 0.0095], ["O", "2a", 0.4385, 0.8193, 0.3155], ["O", "2a", 0.4649, 0.845, 0.6854]], "relaxed_in": "r²SCAN+U (U = 2.4 eV on Ni and 3 eV on W)", "starting_structure": "a calculated one from the Open Quantum Materials Database"}, "ground_state": {"method": "r²SCAN+U", "program": "our DFT code", "energy_above_hull_meV_per_atom": 8, "magnetic_order_without_4f_moments": "antiferromagnetic"}, "notes_on_the_results": {"notes": ["In the calculated order, spins are opposed in all of the Ni–Ni pairs at 5.30 Å and in half at 5.43 Å. The real crystal's pattern can be another.", "It isn't an altermagnet, since a translation takes one spin's atoms to the other's, which makes the two spins' bands the same at every k-point. Of the orders that were searched, the best altermagnet lies 4.2 meV per Ni higher. That compares the best order of each sort on the structure and k-points of the search's rougher runs, and so leaves out what each gains by relaxing.", "The remaining notes are on the crystal's structure and ground state.", "The ground state's band edges weren't searched for again with spin–orbit coupling, so its gap with that may be too wide."]}}